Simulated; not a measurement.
{"property": "capture of carriers at a defect's level", "host": "Hf₀.₅Zr₀.₅O₂ in hafnia's polar orthorhombic form, with Hf and Zr in alternate (001) planes", "formula": "HfZrO4", "space_group": "Pc", "defect": "C on a site of O next to Ti on a site of Hf", "symbol": "C_O–Ti_Hf", "level": "(+3/+2)", "lies_on": "site 2 of O's 4 kinds (2 Hf and 1 Zr at a mean 2.11 Å in the crystal)", "series": ["Capture at the levels of C_O–Ti_Hf in Hf₀.₅Zr₀.₅O₂ in hafnia's polar orthorhombic form, with Hf and Zr in alternate (001) planes", "Capture at the (+3/+2) level of C_O in Hf₀.₅Zr₀.₅O₂ in hafnia's polar orthorhombic form, with Hf and Zr in alternate (001) planes, alone and with a neighbouring defect", "Capture at the (+3/+2) level of Ti_Hf in Hf₀.₅Zr₀.₅O₂ in hafnia's polar orthorhombic form, with Hf and Zr in alternate (001) planes, alone and with a neighbouring defect"], "method": "Every value is calculated by DFT, and not measured, in our plane-wave PAW DFT code. Each is under its method's name: the screened hybrid HSE06; DD-r²SCAN, which is r²SCAN with a share of 1/ε∞ = 0.205 of unscreened exact exchange; the middle-range hybrid HISS; or plain r²SCAN, whose gap is too narrow. The cell has 144 sites, on r²SCAN's lattice, with one mean-value k-point and smooth cutoffs centred on 510 eV (HSE06 and HISS) and 540 eV (DD-r²SCAN and r²SCAN). Each charge's start came from a search of many sites, shapes and spins in r²SCAN and HSE06, on an earlier build. HSE06 relaxed those starts. To find two states that a downhill path joins, one charge's structure is then given the other charge and relaxed. Each method relaxed both states at those spins, and followed each along the line through the minima, with closed shells kept unpolarised. Lower electronic states were searched for at both minima's structures, and not at the other points. The points take a looser SCF tolerance than the default, which moved a test's energy by under 0.2 meV. Where the carrier leaves its orbital on the defect, the difference of the two curves is extended as a straight line. Levels have Kumagai and Oba's correction (Phys. Rev. B 89, 195205), and count from that method's own band edges. The ions beyond the cell are added, as a second vibration that a point charge displaces, to the relaxation energies, Huang–Rhys factors, light, barriers and cross-sections. Cross-sections follow Alkauskas, Yan and Van de Walle (Phys. Rev. B 90, 075202), on each method's anharmonic curves. All take HSE06's electron–phonon coupling with the bands within 26 meV of the edge, uncorrected for the cell's charge, and a point charge's Sommerfeld factor at HSE06's harmonic mean mass. That analysis is by our own code. There is no spin–orbit coupling, dispersion term, vibrational entropy or narrowing of the gap by vibrations.", "lab_check": {"result": "This kind missed most of the marks that were set before it was compared with measurements. Only its levels passed. The figures are HSE06's, mostly for Si, Ge and GaN, and no gate oxide or silicon nitride was checked.", "levels": "Passed in HSE06 and DD-r²SCAN, and missed in the other two. 55 of 57 were found, and missed by 0.13 eV on average (10% of the gap), and by up to 0.67. DD-r²SCAN's missed by 0.13, HISS's by 0.18 and r²SCAN's by 0.28. Differences within a host missed by 0.14 eV, which is 90% of their mean size, though those over 0.2 eV had the right sign in 93% of pairs. The only three in oxides (Ga₂O₃ and ZnO) were all about 0.4 eV too shallow (34 to 71% of their depth). HSE06's gaps of GaN and AlN are 8% too narrow, and the other hybrids' 5 to 16% too wide. Oxides' gaps may be further off.", "relaxation_energies": "Missed. 20 were too large by 0.17 eV on average (53% of the measured mean), as an offset and not a factor, and the other hybrids' were larger still. In GaN about 0.07 eV of that comes from how the measured ones are defined. Changes within a host were good to 28%, and those over 0.1 eV had the right sign in 96% of pairs. Ten phonon energies were 37% too low, largely as they leave out the ions beyond the cell.", "light": "Missed. All 16 energies were too low, by 0.45 eV on average (17%; DD-r²SCAN's missed by 12% and HISS's by 11%) and by up to 1.3 in ZnO, though changes over 0.2 eV within a host all had the right sign. Ten widths in GaN were within 11% on average, but their order was unreliable.", "cross_sections": "Missed badly. 30 of 44 got a value. The 16 that release under three times their relaxation energy were off by a median factor of 10, and by up to 10⁵. The other 14 were off by a median factor of about 6,000, and by up to 10¹⁰ or more, nearly all too low, as were all 7 at attractive centres.", "barriers": "Missed. The cross-sections' own had a value for only 11, which missed by 0.02 eV on average, or as much as their size. Of the 16 classical barriers on the curves, 8 were under 0.1 eV, and the rest were 0.12 to 2.3 eV. So a high barrier or a small cross-section here doesn't show that the real capture is slow."}, "known_error": "A random sample, of 69 levels of 25 defects, was repeated in HSE06 in a cell about twice as large, at one k-point. In gaps over 2 eV the levels moved by 0.3% of the gap on average, the relaxation energies by 1.5% of their mean and the barriers by 5% of theirs. In narrower gaps those were 1.3%, 7% and 27%, the last mostly in a few cases. Cross-sections typically moved under twofold, but at worst by over 10⁵ (in Ge). By the later, fuller set of those repeats, about one in nine distances between the minima, and one in seven Huang–Rhys factors, moved by 10% or more. Searching 26 crossings in all coordinates changed their barriers by about 20% of their mean, and lowered 5 by over 0.1 eV. In a small cell, VASP's HSE06 repeated 172 sums of the two relaxation energies to 0.3% of their mean in the wider gaps, and to 0.5% in the narrower. In one more it ended in another electronic state, and was 55% higher. A barrier that rests on an extended curve is rough. Searching 61 defects again, with three times the random moves, found a lower state at 7 of their 183 stable charges (4%).", "definitions": "Q is the mass-weighted distance along the straight line from the higher charge's minimum (x = 0) to the lower's (x = 1). A charge's relaxation energy is its energy at the other's structure above its own minimum. Its phonon energy is from the cell's curvature along Q about that minimum, and its Huang–Rhys factor counts the phonons in its relaxation. A barrier on the curves is the least classical energy at which the two states meet, with the carrier at its band's edge. Tunnelling or a crossing off the line can make a real activation energy far lower, and a repulsive centre's field adds to it. Marcus's is (released − λ)²/4λ, for the mean relaxation energy λ, where the two are within twofold. A capture is inverted if it releases more than the final charge's relaxation energy. Light's energies are vertical ones, between the level and that band's edge. They're given where they lie in the gap and both charges keep the carrier on the defect, and don't show that it glows. A width is at half height, for a Gaussian. It takes one vibration along the line for all those in the cell, and so is narrower than they would give wherever soft and stiff ones both take part. A cross-section is for direct capture by many phonons alone, into one final structure, and is the coefficient over √(3kT/m), with the density-of-states mass. It leaves out capture through excited or hydrogen-like states, other vibrations, Auger capture and light, so a real one can be far larger. The carrier is taken to be in its band, though many oxides trap holes by themselves. A host's atom between the sites, with an empty site beside it, has sometimes just swung aside by about 1 Å, with its bonds whole. A small v is a vacancy.", "notes_with_values_in_HSE06_unless_they_name_another_method": ["In this host HSE06 traps a hole with no defect, about 0.35 eV from its band's edge. So a defect binds one only by as much as its level is deeper than that.", "Some of these results are doubtful; see the notes after them."], "band_gap_eV": {"HSE06": 5.62, "DD-r²SCAN": 6.33, "HISS": 6.49, "r²SCAN": 4.47}, "level_above_valence_band_eV": {"HSE06": 2.48, "DD-r²SCAN": 2.86, "HISS": 3.01, "r²SCAN": 1.74}, "distance_between_the_minima_u½Å": {"HSE06": 1.79, "DD-r²SCAN": 1.77, "HISS": 1.89, "r²SCAN": 1.7}, "longest_move_of_an_atom_Å": {"HSE06": 0.13, "DD-r²SCAN": 0.13, "HISS": 0.14, "r²SCAN": 0.12}, "part_of_each_relaxation_energy_from_ions_beyond_the_cell_eV": 0.29, "states": [{"charge": 3, "net_spin_μB": 1, "structure_in_HSE06": "One C lies between the sites, with 2 O at 1.35 to 1.36 Å, 1 Ti at 2.13 Å and 1 Hf at 2.35 Å. One Ti lies 0.48 Å from a 7-fold site of Hf, with 6 O at 1.89 to 2.22 Å and 1 C at 2.13 Å. A 3-fold site of O is empty, 1.34 Å from the C and 2.48 Å from the Ti. Those two atoms are 2.13 Å apart. Of the host's other atoms, these have drawn apart: Hf–O from 2.14 to 2.80 Å.", "relaxation_energy_eV": {"HSE06": 1.18, "DD-r²SCAN": 1.2, "HISS": 1.29, "r²SCAN": 1.08}, "phonon_energy_meV": {"HSE06": 47, "DD-r²SCAN": 48, "HISS": 45, "r²SCAN": 47}, "Huang_Rhys_factor": {"HSE06": 22.0, "DD-r²SCAN": 22.0, "HISS": 26.0, "r²SCAN": 20.0}}, {"charge": 2, "net_spin_μB": 0, "structure_in_HSE06": "One C lies between the sites, with 2 O at 1.44 to 1.45 Å, 1 Ti at 1.95 Å and 1 Hf at 2.33 Å. One Ti lies 0.39 Å from a 7-fold site of Hf, with 6 O at 1.94 to 2.20 Å and 1 C at 1.95 Å. A 3-fold site of O is empty, 1.24 Å from the C and 2.39 Å from the Ti. Those two atoms are 1.95 Å apart.", "relaxation_energy_eV": {"HSE06": 1.18, "DD-r²SCAN": 1.2, "HISS": 1.36, "r²SCAN": 1.06}, "phonon_energy_meV": {"HSE06": 50, "DD-r²SCAN": 51, "HISS": 53, "r²SCAN": 49}, "Huang_Rhys_factor": {"HSE06": 21.0, "DD-r²SCAN": 21.0, "HISS": 24.0, "r²SCAN": 19.0}}], "electron_capture": {"reaction": "C_O–Ti_Hf(+3) + e⁻ → C_O–Ti_Hf(+2)", "centre": "attractive", "energy_released_eV": {"HSE06": 3.14, "DD-r²SCAN": 3.47, "HISS": 3.48, "r²SCAN": 2.73}, "Marcus's_barrier_eV": {"HSE06": 0.81, "DD-r²SCAN": 1.08, "HISS": 0.88, "r²SCAN": 0.64}, "emitted_light_eV": {"HSE06": 1.95, "DD-r²SCAN": 2.27, "HISS": 2.12, "r²SCAN": 1.67}, "its_width_at_0_K_eV": {"HSE06": 0.59, "DD-r²SCAN": 0.6, "HISS": 0.65, "r²SCAN": 0.56}, "absorbed_light_that_frees_the_carrier_eV": {"HSE06": 4.31, "DD-r²SCAN": 4.68, "HISS": 4.77, "r²SCAN": 3.8}, "doubts_on_the_cross_section": "With the coupling at C_O–Ti_Hf(+3) instead, HSE06 gives 2e-22 cm². An attractive centre often captures much faster through its hydrogen-like states.", "direct_multiphonon_cross_section_at_300_K_cm²": {"HSE06": 1.1e-20, "DD-r²SCAN": 6.9e-23, "HISS": 3e-20, "r²SCAN": 2.2e-19}, "its_range_among_the_hybrids_in_decades": 2.6, "in_HSE06": {"coupling_eV_per_u½Å": 0.044, "coupling_taken_at": "C_O–Ti_Hf(+2)", "Sommerfeld_factor_at_300_K": 28.0, "coefficient_at_300_K_cm³_per_s": 9.7e-14, "cross_section_cm²": {"150 K": 2.7e-21, "450 K": 9.4e-20}, "its_activation_energy_near_300_K_eV": 0.11}}, "hole_capture": {"reaction": "C_O–Ti_Hf(+2) + h⁺ → C_O–Ti_Hf(+3)", "centre": "repulsive", "energy_released_eV": {"HSE06": 2.48, "DD-r²SCAN": 2.86, "HISS": 3.01, "r²SCAN": 1.74}, "Marcus's_barrier_eV": {"HSE06": 0.36, "DD-r²SCAN": 0.57, "HISS": 0.54, "r²SCAN": 0.11}, "emitted_light_eV": {"HSE06": 1.31, "DD-r²SCAN": 1.65, "HISS": 1.73, "r²SCAN": 0.66}, "its_width_at_0_K_eV": {"HSE06": 0.61, "DD-r²SCAN": 0.62, "HISS": 0.63}, "absorbed_light_that_frees_the_carrier_eV": {"HSE06": 3.66, "DD-r²SCAN": 4.06, "HISS": 4.38, "r²SCAN": 2.8}, "doubts_on_the_cross_section": "With the coupling at C_O–Ti_Hf(+2) instead, HSE06 gives 6.1e-22 cm².", "direct_multiphonon_cross_section_at_300_K_cm²": {"HSE06": 1.4e-20, "DD-r²SCAN": 2.3e-22, "HISS": 1.5e-22, "r²SCAN": 3.6e-18}, "its_range_among_the_hybrids_in_decades": 2.0, "in_HSE06": {"coupling_eV_per_u½Å": 0.094, "coupling_taken_at": "C_O–Ti_Hf(+3)", "Sommerfeld_factor_at_300_K": 0.00048, "coefficient_at_300_K_cm³_per_s": 1e-13, "cross_section_cm²": {"150 K": 4.8e-22, "450 K": 1.4e-19}, "its_activation_energy_near_300_K_eV": 0.14}}, "agreement_between_methods": {"the_level_lies": {"in the gap's lower half": "HSE06, DD-r²SCAN, HISS and r²SCAN"}, "the_lower_barrier_on_the_curves_is": {"the hole's": "HSE06, DD-r²SCAN, HISS and r²SCAN"}, "the_electron's_capture_is": {"inverted": "HSE06, DD-r²SCAN, HISS and r²SCAN"}, "the_hole's_capture_is": {"inverted": "HSE06, DD-r²SCAN, HISS and r²SCAN"}, "range_of_λ_among_the_hybrids_as_percent_of_its_mean": 12}, "atoms_in_HSE06": {"orbital_that_takes_the_carrier": "By Löwdin's projections at x = 0.5 and one k-point, which can make like atoms differ, it has 33% on Ti1 (mostly d), 32% on C1 (mostly p), 8% on O2 (mostly p) and 7% on O1 (mostly p), and 1% on the half of the atoms that is furthest from the defect.", "bonds_and_near_distances_that_change_most_Å_from_+3_to_+2": ["C1–Ti1 2.129 → 1.955", "Hf2–O1 2.804 → 2.671", "O2–C1 1.363 → 1.453", "Zr2–O2 2.258 → 2.170", "O1–C1 1.355 → 1.436", "O5–Ti1 1.989 → 2.070"], "columns": "atom | place at x = 0, in Å from the defect's middle | move to x = 1, in Å | moments at x = 0 and 1, in μB | Bader charges likewise", "nearest_atoms": ["C1 | 0.01 -0.78 0.35 | 0.04 0.10 -0.06 | 0.27 0.00 | 0.71 0.18", "Ti1 | -0.93 1.13 0.18 | 0.04 -0.09 -0.01 | 0.37 0.00 | 2.25 2.17", "O2 | -0.30 -0.43 1.63 | 0.01 -0.01 0.05 | 0.10 0.00 | -1.29 -1.25", "O3 | -2.18 1.71 1.47 | -0.03 -0.03 0.01 | 0.02 0.00 | -1.32 -1.35", "O4 | 0.24 1.92 -1.10 | 0.01 0.03 -0.01 | 0.01 0.00 | -1.35 -1.37", "O5 | -2.39 1.66 -1.05 | -0.01 0.01 -0.02 | 0.01 0.00 | -1.35 -1.36", "O6 | 0.40 2.02 1.41 | 0.01 0.02 0.01 | 0.01 0.00 | -1.36 -1.36", "Hf1 | 1.89 -2.18 0.24 | -0.04 0.03 0.00 | 0.03 0.00 | 2.71 2.71", "Zr1 | 1.56 0.75 -2.51 | -0.02 0.00 0.02 | 0.01 0.00 | 2.72 2.72", "O7 | 3.37 -0.96 -0.58 | 0.01 0.00 0.01 | 0.00 0.00 | -1.39 -1.39", "O8 | 0.42 -3.08 1.50 | 0.01 -0.03 0.00 | 0.01 0.00 | -1.37 -1.37", "O9 | 0.28 -3.00 -1.09 | -0.01 -0.03 0.00 | 0.01 0.00 | -1.38 -1.38", "Zr2 | -1.22 -2.14 2.79 | 0.03 0.04 -0.03 | 0.02 0.00 | 2.75 2.75", "Hf2 | -3.55 -2.08 0.28 | 0.04 0.01 -0.01 | 0.00 0.00 | 2.77 2.77"]}, "curves_in_HSE06": {"columns": "x | Q in u½Å | the cell's energy in eV above its own minimum, of C_O–Ti_Hf(+3) | of C_O–Ti_Hf(+2). Brackets mark a point that the curve leaves out, as one charge's electrons are changing their state there or before it, and a dash one that wasn't obtained.", "points": ["-1.87 | -3.35 | 2.581 | (5.651)", "-1.34 | -2.40 | 1.384 | 4.157", "-0.86 | -1.54 | 0.586 | 2.801", "-0.40 | -0.72 | 0.133 | 1.684", "0.00 | 0.00 | 0.000 | 0.895", "0.25 | 0.45 | 0.054 | 0.515", "0.50 | 0.90 | 0.218 | 0.234", "0.75 | 1.34 | 0.496 | 0.060", "1.00 | 1.79 | 0.891 | 0.000", "1.38 | 2.48 | 1.732 | 0.149", "1.77 | 3.17 | 2.853 | 0.610", "2.15 | 3.85 | (4.212) | 1.410", "2.55 | 4.56 | – | 2.611"]}, "host_crystal": {"primitive_cell_Å": ["0.0000 5.0511 0.0000", "-0.0077 0.0000 5.0781", "5.2654 0.0000 -0.0080"], "supercell_matrix": [[-2, 1, -1], [1, -2, -1], [-1, -2, 1]], "nearest_image_Å": 12.5, "means_over_directions_in_r²SCAN": {"optical_permittivity": 4.88, "static_permittivity": 23.6, "mean_longitudinal_optical_phonon_meV": 83}, "masses_of_one_band_and_valley_in_HSE06": {"electron": {"density_of_states": 1.8, "harmonic_mean": 1.8}, "hole": {"density_of_states": 2.5, "harmonic_mean": 1.7}}}, "notes_on_the_results": {"notes_with_values_in_HSE06_unless_they_name_another_method": ["In C_O–Ti_Hf(+3), C has left its site.", "C_O–Ti_Hf(+3) is never the lowest charge (a negative U), by at least 0.18 eV: +4 and +2 are equal at 2.66 eV from the valence band's edge, though their lowest states and its own aren't all on one kind of site.", "In C_O–Ti_Hf(+2), C has left its site.", "At the other charge's structure C_O–Ti_Hf(+2) has a lower electronic state than the one whose values are given: by 0.06 eV in HISS (net spin 0 μB)."]}, "run_times": ["HSE06 relaxation and search for lower electronic states in our DFT code, 3 runs (144 atoms): 30 to 34 s each on one H100.", "HSE06 in our DFT code: both charges' relaxations, the points of both curves, and the searches for lower electronic states (144 atoms): 257 s on one H100.", "HSE06 relaxation of the perfect supercell, and band edges in the primitive cell, in our DFT code (144 atoms): 24 s on one H200.", "HSE06 electron–phonon couplings with the band edges in our DFT code (144 atoms): 155 s on one H100.", "DD-r²SCAN in our DFT code: both charges' relaxations, the points of both curves, and the searches for lower electronic states (144 atoms): 427 s on one H100.", "DD-r²SCAN relaxation of the perfect supercell, and band edges in the primitive cell, in our DFT code (144 atoms): 24 s on one H200.", "HISS in our DFT code: both charges' relaxations, the points of both curves, and the searches for lower electronic states (144 atoms): 399 s on one H100.", "HISS relaxation of the perfect supercell, and band edges in the primitive cell, in our DFT code (144 atoms): 34 s on one H200.", "r²SCAN in our DFT code: both charges' relaxations, the points of both curves, and the searches for lower electronic states (144 atoms): 1,018 s on 32 vCPUs (Intel Xeon 6975P-C).", "r²SCAN relaxation of the perfect supercell, and band edges in the primitive cell, in our DFT code (144 atoms): 17 s on 32 vCPUs (AMD EPYC)."]}